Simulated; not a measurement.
{"formula": "AlSbO4", "space_group": "I4_1md", "property": "infrared spectrum", "method": {"name": "r²SCAN, from the harmonic vibrations at Γ and the Born charges", "program": "dft", "known_error": "In our tests of r²SCAN on 200 measured infrared and Raman lines of 41 crystals, half of the frequencies were within 1.6% and nine in ten within 7%, soft ones worst, but no intensity was compared with a measurement."}, "notes": ["By symmetry, the optical modes are 6B1 + 2B2, seen in Raman spectra alone; 5A1 + 9E, seen in both Raman and infrared spectra; and 2A2, seen in neither.", "Only a few kinds of bond are examined in naming a mode's motion, so it may also stretch others.", "The lines are at their harmonic, transverse frequencies. Stability away from Γ wasn't calculated. Intensities are areas, averaged over directions and for a mole of the formula as it's written. A relative one has the largest as 100, and is null where symmetry forbids the line. Brackets give the direction of the field that is absorbed. Only the main shares of the kinetic energy are given.", "The values leave out spin–orbit coupling.", "The remaining notes are on the crystal's structure and ground state.", "The gap in r²SCAN is typically 20 to 30% too narrow, by our tests."], "values": {"infrared_active_lines": 14, "strongest_line_cm-1": 526, "its_intensity_km_per_mol": 1505, "total_intensity_km_per_mol": 4827, "highest_polar_longitudinal_frequency_cm-1": 830, "lines": [{"frequency_cm-1": 159, "symmetry": "B2", "relative_intensity": null, "raman_active": true, "kinetic_energy": "O 100%"}, {"frequency_cm-1": 169, "symmetry": "E (⊥ c)", "relative_intensity": 2, "raman_active": true, "kinetic_energy": "Sb 45%, O 39%, Al 17%"}, {"frequency_cm-1": 209, "symmetry": "B1", "relative_intensity": null, "raman_active": true, "kinetic_energy": "Sb 77%"}, {"frequency_cm-1": 270, "symmetry": "E (⊥ c)", "relative_intensity": 6, "raman_active": true, "kinetic_energy": "Sb 56%, O 22%, Al 22%"}, {"frequency_cm-1": 309, "symmetry": "B2", "relative_intensity": null, "raman_active": true, "kinetic_energy": "O 100%"}, {"frequency_cm-1": 309, "symmetry": "A2", "relative_intensity": null, "raman_active": false, "kinetic_energy": "O 100%"}, {"frequency_cm-1": 312, "symmetry": "E (⊥ c)", "relative_intensity": 30, "raman_active": true, "kinetic_energy": "O 82%, Sb 16%"}, {"frequency_cm-1": 361, "symmetry": "E (⊥ c)", "relative_intensity": 60, "raman_active": true, "kinetic_energy": "Al 51%, O 47%"}, {"frequency_cm-1": 408, "symmetry": "E (⊥ c)", "relative_intensity": 12, "raman_active": true, "kinetic_energy": "Al 79%", "motion": "stretches Al–O"}, {"frequency_cm-1": 449, "symmetry": "A2", "relative_intensity": null, "raman_active": false, "kinetic_energy": "O 100%"}, {"frequency_cm-1": 461, "symmetry": "A1 (∥ c)", "relative_intensity": 7, "raman_active": true, "kinetic_energy": "O 48%, Sb 30%, Al 22%"}, {"frequency_cm-1": 490, "symmetry": "E (⊥ c)", "relative_intensity": 0, "raman_active": true, "kinetic_energy": "O 91%", "motion": "stretches Al–O"}, {"frequency_cm-1": 499, "symmetry": "B1", "relative_intensity": null, "raman_active": true, "kinetic_energy": "Al 73%"}, {"frequency_cm-1": 526, "symmetry": "A1 (∥ c)", "relative_intensity": 100, "raman_active": true, "kinetic_energy": "O 59%, Al 37%", "motion": "stretches Al–O"}, {"frequency_cm-1": 541, "symmetry": "A1 (∥ c)", "relative_intensity": 3, "raman_active": true, "kinetic_energy": "O 66%, Al 28%", "motion": "stretches Al–O"}, {"frequency_cm-1": 567, "symmetry": "B1", "relative_intensity": null, "raman_active": true, "kinetic_energy": "O 87%", "motion": "stretches Al–O"}, {"frequency_cm-1": 592, "symmetry": "E (⊥ c)", "relative_intensity": 12, "raman_active": true, "kinetic_energy": "O 91%", "motion": "stretches Al–O"}, {"frequency_cm-1": 618, "symmetry": "E (⊥ c)", "relative_intensity": 24, "raman_active": true, "kinetic_energy": "O 97%", "motion": "stretches Sb–O"}, {"frequency_cm-1": 619, "symmetry": "B1", "relative_intensity": null, "raman_active": true, "kinetic_energy": "O 92%", "motion": "stretches Sb–O and Al–O"}, {"frequency_cm-1": 677, "symmetry": "E (⊥ c)", "relative_intensity": 63, "raman_active": true, "kinetic_energy": "O 89%", "motion": "stretches Sb–O"}, {"frequency_cm-1": 692, "symmetry": "A1 (∥ c)", "relative_intensity": 0, "raman_active": true, "kinetic_energy": "O 99%", "motion": "stretches Sb–O"}, {"frequency_cm-1": 754, "symmetry": "B1", "relative_intensity": null, "raman_active": true, "kinetic_energy": "O 98%", "motion": "stretches Al–O and Sb–O"}, {"frequency_cm-1": 777, "symmetry": "A1 (∥ c)", "relative_intensity": 2, "raman_active": true, "kinetic_energy": "O 99%", "motion": "stretches Sb–O"}, {"frequency_cm-1": 828, "symmetry": "B1", "relative_intensity": null, "raman_active": true, "kinetic_energy": "O 100%", "motion": "stretches Sb–O"}]}, "structure": {"cell": {"a": 6.418, "c": 5.952}, "sites": [["Al", "4a", 0, 0, 0], ["Sb", "4a", 0, 0, 0.4858], ["O", "8b", 0, 0.1903, 0.75], ["O", "8b", 0, 0.1986, 0.2375]], "relaxed_in": "r²SCAN", "starting_structure": "a calculated one from the Open Quantum Materials Database"}, "ground_state": {"method": "r²SCAN", "program": "dft", "energy_above_hull_meV_per_atom": 0, "magnetic_order": "none"}, "notes_on_the_results": {"notes": ["The Born charges, as means over directions and each element's atoms, are 3.21 for Al, 4.78 for Sb and −2.00 for O. A line's dipole needn't follow from the mean Born charges, since their principal values run from −2.92 to −1.35 for O."]}, "run_times": {"this_property": ["r²SCAN DFPT Γ-point phonons, permittivity and Born charges with their ground state (12 atoms, 5×5×5 k-mesh, further k-points of its own for the field's response): 29 s on 16 vCPUs (AMD EPYC)."]}}